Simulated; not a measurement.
{"formula": "CsHoZnTe3", "space_group": "Cmcm", "property": "a lanthanide's 4f levels, the gap with them, and whether a valence holds", "method": {"name": "r²SCAN+U on the 4f shell, starting from the crystal as relaxed in r²SCAN+rVV10", "program": "our DFT code", "settings": {"U": 5, "valence": 3}, "run_in": "r²SCAN+U, with Ho³⁺ and U = 5 eV", "in_general": "The crystal is recalculated, unmoved, with U on the 4f electrons, their spins usually parallel, without spin–orbit coupling or multiplets. Gaps are mostly too narrow: at U = 5 eV, EuO gets 0.3 eV in its measured cell, against 0.9 measured (Steeneken, arXiv:1203.6771), and less if relaxed without U. Trivalent ions' 4f levels lie too low against anions' states (empty ones by 1.5–2.5 eV in four oxides), widening Ce³⁺'s gaps. Our DFT code or VASP gives the states and their weights on the 4f shell, and our own scripts steer the shell to its valence and read the levels from those weights.", "caveats": ["This method tends to put a trivalent ion's 4f levels too low against an anion's states. At U = 5 eV, measured gaps put that error at 1.5 to 2.5 eV for the empty levels of four oxides. Filled levels seem at least as far off, and the error may be different beside other anions.", "The U of 5 eV was chosen here among published values, partly by the measured gaps of the lanthanides' sesquioxides, which may have included this crystal.", "Our PAW files hold the 4f electrons of Ho in the core, as those of a trivalent ion, so its 4f moments and levels are left out unless a method treats that shell by name."]}, "notes": ["Which orbitals are filled was chosen by a search in PBEsol+U, which doesn't prove that no filling is lower."], "values": {"band_gap_with_the_4f_electrons_by_r²SCAN+U_in_eV": 1.62, "position_of_the_highest_filled_4f_level_by_r²SCAN+U_in_eV": -6.0, "position_of_the_lowest_empty_4f_level_by_r²SCAN+U_in_eV": 2.1, "whether_the_4f_shell_keeps_its_valence_in_r²SCAN+U": true}, "structure": {"cell": {"a": 4.364, "b": 16.744, "c": 11.568}, "sites": [["Cs", "4c", 0, 0.2554, 0.25], ["Ho", "4a", 0, 0, 0], ["Zn", "4c", 0, 0.5402, 0.25], ["Te", "4c", 0, 0.9419, 0.25], ["Te", "8f", 0, 0.3775, 0.5562]], "relaxed_in": "r²SCAN+rVV10", "starting_structure": "a measured one from the Crystallography Open Database"}, "notes_on_the_results": {"notes": ["4f levels: our DFT code calculated the crystal again in r²SCAN+U, with U − J = 5 eV on Ho's 4f electrons, which are in the valence, without spin–orbit coupling and without moving an atom. It started Ho as Ho³⁺, 4f¹⁰, with all 4f spins parallel.", "The shell keeps that count. Its empty orbitals take 0.03 electrons more, by mixing with the neighbours' states.", "The highest filled 4f level is centred 6.0 eV below the top of the filled states that are less than half 4f, and the lowest empty one 2.1 eV above that top. This method tends to put a trivalent ion's 4f levels too low against an anion's states. At U = 5 eV, measured gaps put that error at 1.5 to 2.5 eV for the empty levels of four oxides. Filled levels seem at least as far off, and the error may be different beside other anions.", "Band gap with the 4f electrons: 1.62 eV, from states that are 0% 4f to states that are 0% 4f.", "The spin moment on Ho is 4.03 μB, and the net spin moment 4.00 μB per formula unit. By Hund's rules the free ion has an orbital moment too, which is left out here, and which adds to the spin, for J = 8 and gJ = 10.00 μB."]}, "run_times": {"this_calculation": ["Our DFT code, r²SCAN+U ground state and band edges, after a search of 4f occupations in PBEsol+U (12 atoms, 20 k-points, spin-polarised): 3.1 min on 16 vCPUs (Intel Xeon)."]}}